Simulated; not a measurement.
{"formula": "MgTe", "space_group": "P6_3mc", "property": "infrared spectrum", "method": {"name": "r²SCAN+rVV10, from the harmonic vibrations at Γ and the Born charges, with the response to a field in r²SCAN", "program": "dft", "known_error": "In our tests of r²SCAN on 200 measured infrared and Raman lines of 41 crystals, half of the frequencies were within 1.6% and nine in ten within 7%, soft ones worst, but no intensity was compared with a measurement."}, "notes": ["By symmetry, the optical modes are 2E2, seen in Raman spectra alone; A1 + E1, seen in both Raman and infrared spectra; and 2B1, seen in neither.", "The lines are at their harmonic, transverse frequencies. Stability away from Γ wasn't calculated. Intensities are areas, averaged over directions and for a mole of the formula as it's written. A relative one has the largest as 100, and is null where symmetry forbids the line. Brackets give the direction of the field that is absorbed. Only the main shares of the kinetic energy are given. A line with no motion named may still stretch bonds.", "The values leave out spin–orbit coupling.", "The remaining notes are on the crystal's structure and ground state.", "The gap in r²SCAN+rVV10 is typically 20 to 30% too narrow, by our tests.", "With spin–orbit coupling a gap in r²SCAN+rVV10 is usually too narrow, so it needn't be nearer the real one than the gap without."], "values": {"infrared_active_lines": 2, "strongest_line_cm-1": 243, "its_intensity_km_per_mol": 339, "total_intensity_km_per_mol": 524, "highest_polar_longitudinal_frequency_cm-1": 291, "lines": [{"frequency_cm-1": 40, "symmetry": "E2", "relative_intensity": null, "raman_active": true, "kinetic_energy": "Te 84%, Mg 16%"}, {"frequency_cm-1": 120, "symmetry": "B1", "relative_intensity": null, "raman_active": false, "kinetic_energy": "Te 98%"}, {"frequency_cm-1": 238, "symmetry": "A1 (∥ c)", "relative_intensity": 54, "raman_active": true, "kinetic_energy": "Mg 84%, Te 16%", "motion": "stretches Mg–Te"}, {"frequency_cm-1": 238, "symmetry": "E2", "relative_intensity": null, "raman_active": true, "kinetic_energy": "Mg 84%, Te 16%", "motion": "stretches Mg–Te"}, {"frequency_cm-1": 243, "symmetry": "E1 (⊥ c)", "relative_intensity": 100, "raman_active": true, "kinetic_energy": "Mg 84%, Te 16%", "motion": "stretches Mg–Te"}, {"frequency_cm-1": 268, "symmetry": "B1", "relative_intensity": null, "raman_active": false, "kinetic_energy": "Mg 98%", "motion": "stretches Mg–Te"}]}, "measured": ["Measured on MgTe (phase not stated): zone-centre LO phonon 292 cm⁻¹ (300 K, Raman spectroscopy)."], "structure": {"cell": {"a": 4.559, "c": 7.426}, "sites": [["Mg", "2b", "1/3", "2/3", 0], ["Te", "2b", "1/3", "2/3", 0.3762]], "relaxed_in": "r²SCAN+rVV10", "starting_structure": "a measured one from the Crystallography Open Database"}, "ground_state": {"method": "r²SCAN+rVV10", "program": "dft", "energy_above_hull_meV_per_atom": 0, "magnetic_order": "none"}, "notes_on_the_results": {"notes": ["The Born charges, as means over directions and each element's atoms, are 1.91 for Mg and −1.91 for Te."]}, "run_times": {"this_property": ["r²SCAN+rVV10 finite-difference Γ-point phonons with their ground state (4 atoms, 75 k-points): 57 s on 4 vCPUs (AMD EPYC).", "r²SCAN DFPT permittivity and Born charges with their ground state (4 atoms, 75 k-points, 600-point k-mesh for the field's response in a reduced basis): 2.5 min on 4 vCPUs (Intel Xeon).", "Together these used 14 vCPU-minutes."]}}